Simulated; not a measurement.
{"formula": "KAgHgBr4", "space_group": "P2_1/m", "property": "relaxed structure and formation energy", "method": {"name": "r²SCAN+rVV10", "program": "dft"}, "notes": ["The values with spin–orbit coupling rest on a further run, with no atom moved. All the others leave it out.", "The hull is built from a list of measured and predicted phases of these elements, in the same method. Most of those were relaxed by a learned potential and then loosely by DFT, which in a few left the potential's cell as it was.", "In our tests the cohesive energies of 22 transition metals missed by 0.4 eV per atom on average, and a compound carries its elements' errors in proportion.", "A label such as Br1 counts that element's sites, in the structure's order.", "The formation energy is relative to bcc K, fcc Ag, solid Hg and solid Br₂.", "Our list of phases has no other structure of this formula, so none was compared.", "r²SCAN+rVV10 puts Cu's and Ag's filled d levels too high, so such a compound's gap is typically 1 to 2 eV too narrow, and can close."], "values": {"formation_energy_eV_per_atom": -0.88, "energy_above_hull_meV_per_atom": 56, "cohesive_energy_eV_per_atom": 2.42, "band_gap_eV": 1.98, "gap_is_direct": false, "least_direct_gap_eV": 2.02, "density_g_per_cm3": 5.2, "volume_Å3_per_atom": 30.42, "magnetic_order": "none", "formation_energy_with_spin_orbit_eV_per_atom": -0.877, "band_gap_with_spin_orbit_eV": 1.97, "least_direct_gap_with_spin_orbit_eV": 2.01, "dimensions_of_bonding": 3, "is_polar": false, "nearest_neighbours_Å": {"Hg–Br": 2.56, "Ag–Br": 2.66, "K–Br": 3.28}, "neighbours": {"K": "9 Br (6 at 3.28 to 3.39 and 3 at 3.84 to 3.94 Å) and 1 Ag at 3.58 Å", "Ag": "4 Br (1 at 2.66, 1 at 2.74 and 2 at 2.75 Å) [AgBr₄, with angles of 88, 103, 106 and 126°]", "Hg": "4 Br (1 at 2.56, 2 at 2.65 and 1 at 2.86 Å) [HgBr₄, with angles of 93, 94, 103 and 131°]", "Br1": "1 Hg at 2.56 Å, 1 Ag at 2.66 Å (Hg–Br–Ag 80°) and 1 K at 3.28 Å", "Br2": "1 Ag at 2.74 Å, 1 Hg at 2.86 Å (Ag–Br–Hg 74°) and 4 K (1 at 3.34, 2 at 3.84 and 1 at 3.94 Å)", "Br3": "1 Hg at 2.65 Å, 1 Ag at 2.75 Å (Hg–Br–Ag 81°) and 2 K at 3.38 and 3.39 Å"}, "shortest_distances_of_other_pairs_Å": {"Ag–Hg": 3.37}, "lowest_mixture_of_other_formulas": [{"formula": "KHgBr3", "space_group": "Pnma", "share_of_atoms": 0.714, "formation_energy_eV_per_atom": -1.136, "structure_is_by_analogy": true}, {"formula": "AgBr", "space_group": "Fm-3m", "share_of_atoms": 0.286, "formation_energy_eV_per_atom": -0.436, "structure_is_from": "the Materials Project"}], "energy_above_that_mixture_meV_per_atom": 56}, "structure": {"cell": {"a": 6.846, "b": 7.347, "c": 8.623, "beta": 100.98}, "sites": [["K", "2e", 0.2093, 0.25, 0.0476], ["Ag", "2e", 0.3112, 0.25, 0.655], ["Hg", "2e", 0.7939, 0.25, 0.6226], ["Br", "2e", 0.4837, 0.25, 0.4031], ["Br", "2e", 0.6278, 0.25, 0.9025], ["Br", "4f", 0.0535, -0.0108, 0.7249]], "relaxed_in": "r²SCAN+rVV10", "before_relaxation": {"source": "a calculated one from the Alexandria database", "space_group": "P2_1/m", "cell": {"a": 7.226, "b": 7.794, "c": 8.895, "beta": 102.15}, "sites": [["K", "2e", 0.2205, 0.25, 0.0651], ["Ag", "2e", 0.2888, 0.25, 0.6698], ["Hg", "2e", 0.7834, 0.25, 0.655], ["Br", "2e", 0.4776, 0.25, 0.4378], ["Br", "2e", 0.6062, 0.25, 0.9073], ["Br", "4f", 0.0422, 0.0002, 0.7348]]}}, "notes_on_the_results": {"notes": ["DFT reaches this structure both by itself and after a learned potential has taken the relaxation's first steps. No distortion of lower symmetry was looked for, except any that an order of spins or orbitals brings, so the crystal may be unstable against one.", "Through its 4 Br, Ag shares edges with 2 Hg. Through its 4 Br, Hg shares edges with 2 Ag. That count leaves out K.", "No moments survive from a start with parallel spins.", "The band gap is indirect, from a point near k = (0.13, 0, −0.47) to Γ. The least direct gap lies at Γ. Here k is in the reciprocal axes of the conventional cell."], "on_the_method": {"known_error": "On compounds with a large volume per atom in our tests, it missed measured formation enthalpies by 0.06 eV per atom and volumes by 1.7% on average. Its competing phases and elements may have used any of our builds. Put on one zero, their energies agreed within 0.13 meV per atom in nine of ten, but about one magnetic run in fifty ended in another state."}}, "run_times": {"relaxation_and_ground_state": ["The learned potential PET-MAD, first guess at the structure, which DFT may not use (14 atoms): 17 s on 4 vCPUs (AMD EPYC).", "r²SCAN+rVV10 single point, 3 runs (14 atoms): from 27 s (18 k-points) to 43 s (24 k-points, spin-polarised) on 4 vCPUs (Intel Xeon), summing to 1.8 min.", "r²SCAN+rVV10 single point (14 atoms, 90 k-points): 12 s on 16 vCPUs (Intel Xeon).", "r²SCAN+rVV10 relaxation, 2 runs (14 atoms, 8 steps): 14 s (24 k-points) and 21 s (18 k-points) on 16 vCPUs (Intel Xeon).", "r²SCAN+rVV10 single point with band energies, 2 runs (14 atoms, 24 k-points): 6 s (bands at 20 k-points) and 24 s (bands at 74 k-points) on 16 vCPUs (Intel Xeon).", "r²SCAN+rVV10+SOC single point with band energies (14 atoms, 18 k-points, bands at 13 k-points): 21 s on 16 vCPUs (Intel Xeon).", "Together these used 35 vCPU-minutes."]}}